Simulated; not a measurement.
{"formula": "Na2AgPmBr6", "space_group": "R3", "property": "band gap", "method": {"name": "HSE06, without phonons or spin–orbit coupling", "program": "our DFT code"}, "notes": ["HSE06's band edges were sought on its k-mesh, at points where the ground state's bands lie at or near their edges, and where its own levels pointed to a narrower gap. So a place that symmetry doesn't fix is usually taken from those bands, and is only rough.", "Real 4f levels can lie within the gap, and absorb light below it.", "Coordinates of k are in the reciprocal axes of the conventional cell.", "The remaining notes are on the crystal's structure and ground state.", "Pm is calculated as trivalent, with its 4f electrons held in the core, so their moment and levels are left out. Its PAW file is pslibrary's, regenerated with an added f projector that was set by agreement with VASP."], "values": {"band_gap_eV": 4.47, "gap_type": "indirect", "valence_top_at": "near k = (0, 0, 1)", "conduction_bottom_at": "zone-boundary point k = (0, 0.5, 1)", "least_direct_gap_eV": 4.59, "least_direct_gap_at": "zone-boundary point k = (0, 0.5, 1)"}, "structure": {"cell": {"a": 7.263, "c": 19.662}, "sites": [["Na", "3a", 0, 0, 0], ["Na", "3a", 0, 0, 0.4941], ["Ag", "3a", 0, 0, 0.1967], ["Pm", "3a", 0, 0, 0.6891], ["Br", "9b", 0.0261, 0.6725, 0.2629], ["Br", "9b", 0.0318, 0.3491, 0.7648]], "relaxed_in": "r²SCAN+rVV10", "starting_structure": "a calculated one from the Alexandria database"}, "ground_state": {"method": "r²SCAN+rVV10", "program": "our DFT code", "energy_above_hull_meV_per_atom": 41, "band_gap_eV": 3.59, "magnetic_order_without_4f_moments": "none"}, "notes_on_the_results": {"on_the_method": {"known_error": "In our tests on ten ionic halides to which it gave 4 to 6 eV, HSE06 was 1.1 to 2.6 eV narrower than the measured band gap."}}, "run_times": {"this_property": ["Our DFT code, HSE06 single point with band energies (10 atoms, 16 k-points, bands at 3 k-points): 33 s on 16 vCPUs (AMD EPYC)."]}}